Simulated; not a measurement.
{"formula": "Sc4InS2", "space_group": "Cmcm", "property": "optical response and colour of a metal", "method": {"name": "r²SCAN", "program": "dft", "known_error": "In our tests on 21 metals, its reflectance near 633 nm missed the measured one by 4 percentage points in the median, but by 19 to 28 in copper, TiN and AuAl₂, and in an earlier test by 38 in VN."}, "notes": ["The spectrum is that of independent particles, without local fields or spin–orbit coupling. The free electrons' damping isn't calculated, but taken as 0.1 eV. The transitions between bands are smeared by 0.1 eV, and their lifetimes, which would smooth peaks and dips, are left out.", "A reflectance is a flat surface's at normal incidence, and the colour is that of its mirror reflection in daylight. They and ε are means over polarisations. The film is free-standing and has that mean ε, and the sunlight is AM1.5G. The sphere is far smaller than the wavelength, and a value for a range is a mean over photon energy.", "The lowest plasmon is taken as the first energy at which ε₁ rises through zero with an ε₂ under 2, or under 5 if that zero is sharp. The strongest peak of energy loss can lie far higher. Over 8 eV ε₁ often grazes zero, so the plasmon can be many eV wide, and another zero could have counted. Its energy hasn't been tested against measurement."], "values": {"unscreened_plasma_energy_of_free_electrons_eV": 2.71, "least_unscreened_plasma_energy_over_polarisations_eV": 1.84, "polarisation_of_plasmon_and_onset": "along a", "lowest_plasmon_eV": 12.65, "interband_onset_eV": null, "reflectance_percent": {"450 nm": 40, "550 nm": 49, "633 nm": 50, "650 nm": 50}, "permittivity_at_633_nm": {"ε1": 0.55, "ε2": 16}, "interband_ε2": {"0.5 eV": 51, "0.75 eV": 33, "1 eV": 23, "1.25 eV": 16, "1.5 eV": 15, "2 eV": 15, "3 eV": 8.4, "5 eV": 7.0}, "colour_CIELAB": {"L*": 75, "a*": 0, "b*": 9, "C*": 9}, "sunlight_absorbed_by_an_opaque_piece_percent": 50, "daylight_through_a_10_nm_film_percent": 34, "width_of_hyperbolic_range_eV": 0.0, "absorption_of_a_small_sphere_in_water_um2_per_um3": {"400 to 700 nm": 22, "700 to 1350 nm": 7.5}, "mean_interband_ε2_from_800_to_2500_nm": 26}, "structure": {"cell": {"a": 3.689, "b": 12.37, "c": 12.638}, "sites": [["Sc", "4a", 0, 0, 0], ["Sc", "4c", 0, 0.4189, 0.25], ["Sc", "8f", 0, 0.2631, 0.6165], ["In", "4c", 0, 0.1044, 0.25], ["S", "8f", 0, 0.3659, 0.0563]], "relaxed_in": "r²SCAN", "starting_structure": "a guess, made by putting other elements into another crystal's structure, and relaxing or resizing it with learned potentials"}, "ground_state": {"method": "r²SCAN", "program": "dft", "energy_above_hull_meV_per_atom": 6, "magnetic_order": "none"}, "notes_on_the_results": {"notes": ["The free electrons' plasma energy is 2.71 eV (3.4 along a, 2.7 along b and 1.8 along c). The plasmon is given for light polarised along a, where the crystal conducts best. That polarisation's ε₁ first rises through zero at 1.62 eV, but with an ε₂ of 15 that is too damped to count as a plasmon. The lowest zero that is sharp, or has little loss, is the plasmon at 12.65 eV.", "For light polarised along a, the ε₂ of the transitions between bands is already over 1 at 0.3 eV, the lowest energy that is looked at, so no onset is given. A clear window, in which it stays under 1 just above the plasmon, is looked for only where the plasmon lies under 5 eV.", "At 633 nm, by axis, ε is −3.5 + 14i along a, 2.1 + 15i along b and 3.1 + 19i along c. Depending on the polarisation, it reflects 53% along a, 46% along b and 50% along c, a contrast of 7 points.", "The absorption of a small sphere of it in water has no strong, clear peak between 0.5 and 5 eV, but rises to 57 μm² per μm³ by 5 eV. The sphere's plasmon needs ε₁ near −3.5 and a small ε₂.", "From 6.16 eV to 7.53 eV, ε₁ is negative for one polarisation and positive for another, and that is the widest of several such stretches. But to count as hyperbolic it has to be larger in size than ε₂ in both, and no such range is 0.05 eV wide. Within that stretch it comes nearest at 6.45 eV, where ε is −1.0 + 4.9i along a, −0.72 + 4.7i along b and 0.89 + 4.3i along c."]}, "run_times": {"this_property": ["r²SCAN single point with independent-particle optics (14 atoms, 240 k-points, 123 empty bands): 50 min on 4 vCPUs (AMD EPYC)."]}}